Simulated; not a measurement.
{"formula": "Cu2SiTe3", "space_group": "Imm2", "property": "phonon-limited electrical resistivity", "method": {"name": "An attempt at harmonic phonons and their coupling to the electrons by linear response in PBEsol, with spin–orbit coupling, and then at the Boltzmann equation, whose result our own script scales to the converged plasma energy", "program": "dft"}, "notes": ["The second relaxation and the linear response have no dispersion forces.", "The second relaxation has no spin–orbit coupling.", "It's in PBEsol since we don't run r²SCAN's linear response with spin–orbit coupling.", "The remaining notes are on the crystal's structure and ground state.", "r²SCAN+rVV10 puts Cu's and Ag's filled d levels too high, so such a compound's gap is typically 0.6 to 1.1 eV too narrow, and can close."], "caution": "Some of these results are doubtful; see the notes after them.", "structure": {"cell": {"a": 4.212, "b": 12.439, "c": 5.872}, "sites": [["Cu", "4d", 0, 0.3338, 0], ["Si", "2a", 0, 0, 0.0266], ["Te", "2b", 0, 0.5, 0.2564], ["Te", "4d", 0, 0.1693, 0.2599]], "relaxed_in": "r²SCAN+rVV10", "starting_structure": "a calculated one from the Materials Project"}, "values": {"resistivity_300K_microohm_cm": null}, "ground_state": {"method": "r²SCAN+rVV10", "program": "dft", "energy_above_hull_meV_per_atom": 24, "magnetic_order": "none"}, "notes_on_the_results": {"notes": ["No value is given. It is a semimetal or a poor metal, with a plasma energy of 1.2 eV in PBEsol, whose few carriers depend too much on the functional and the mesh.", "The run's numbers follow all the same. They may be far off.", "The DFT code relaxed the crystal again in PBEsol, where its volume is 0.9% smaller. Linear response gave its harmonic phonons and their coupling to the electrons, with spin–orbit coupling, on a mesh that stands for a supercell 12 Å wide. The electrons' smearing of 0.4 eV, with which the phonons were calculated, can hide a weak charge-density wave. For the sums over the Fermi surface, the phonons and their coupling were interpolated onto a much denser mesh.", "By the Boltzmann equation, phonons give a perfect crystal 96.3 μΩ cm at 300 K, as the inverse of its mean conductivity. It is 66.8 along a, 123 along b and 124 along c.", "Carriers, in PBEsol: a plasma energy of 1.24 eV, 0.12 states per eV per atom at the Fermi level, and a root mean square speed of 0.36 × 10⁶ m/s. The plasma energy is a root mean square over directions. It is 1.50 along a, 1.09 along b and 1.09 along c.", "Scattering: λ = 0.11, and λ_tr = 0.13 with each collision counted by how much it turns the current. Half of λ_tr comes from phonons under 8.0 meV. The lifetime, by Drude's formula, is 33.0 fs.", "In μΩ cm, the resistivity is 1207 λ_tr over the square of the plasma energy in eV, times 0.95 for how fully 300 K excites the phonons, and times 1.01 for the rest: the current favours the states that scatter least, and the bands change within kT of the Fermi level. With only the temperature and the phonons' excitation changed, as in Ziman's formula, it rises by 0.364% per K at 300 K, and falls to 17.5 μΩ cm at 77 K, where that formula errs high. Half of the resistivity at 77 K comes from phonons under 7.4 meV.", "The mean free path, weighted by the current, is 13.0 nm. A square wire 8 nm wide along a, the best of three directions at right angles, would have 146 μΩ cm, if its walls scatter every electron diffusely. Wires in other directions may differ: in our two tests on cubic metals, they gave up to 7% more in NiAl, and about twice as much in ReO₃.", "By Drude's formula, the resistivity is scaled from the plasma energy on the Fermi surface's mesh to the converged one. The mean free path isn't scaled, and its change with the mesh isn't given. With an eighth of the points on the mesh for the Fermi surface, the resistivity comes out 2% higher, and changes by up to 4% along single directions, and the wire's differs by 2%. The full mesh's density of states is within 3% of the converged one. The phonons' own mesh wasn't refined. The phonons were calculated directly at none of the wavevectors that would double the primitive cell, so an instability there could be missed."], "on_the_method": {"known_error": "In our tests on 16 heavy metals it gave 0.6 to 1.3 times the measured resistivities, and typically 0.85 times. Those runs had passed the checks that this one failed."}}, "run_times": {"this_property": ["PBEsol single point, 2 runs (6 atoms): 6 s (64 k-points) and 16 s (576 k-points) on 4 vCPUs (Intel Xeon).", "PBEsol relaxation (6 atoms, 243 k-points, 5 steps): 15 s on 4 vCPUs (Intel Xeon).", "PBEsol+SOC DFPT electron–phonon coupling with its ground state, Boltzmann resistivity and Eliashberg equations (6 atoms, 243 k-points, 9-point q-mesh, 4,608-point fine k- and q-mesh): 5.6 h on 60 vCPUs (Intel Xeon).", "Together these used 334 vCPU-hours."]}}